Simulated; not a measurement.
{"film": "amorphous In–Zn oxide (In:Zn = 2:1)", "defect": "none", "method": "Plane-wave PAW DFT in VASP 6.6.1, with the potentials In_d, Ga_d_GW, Zn, O and H, at 450 eV, in a periodic amorphous cell of about 72 metal atoms, made self-consistent at the one k-point (¼, ¼, ¼). Each run begins with a rough one in PBEsol, which in a charged cell gives a BRMIX warning, as it starts from neutral atoms. Every run is a single point at a structure that r²SCAN relaxed in our DFT code, in a cell that a learned potential had quenched. The O K edge is the absorption of X-rays by one O's 1s electron, in the dipole approximation, as the mean of three polarisations. The cell is made self-consistent, without spin, with a whole 1s electron or half of one taken from that O and from the cell, in the meta-GGA r²SCAN or LAK. With that density held, the empty levels are found at four special k-points. A line's energy is its level, plus the cost in total energy of the whole hole in the same functional, plus one constant for each method, which puts crystalline ZnO's highest peak at 537.6 eV, the median of seven published spectra, which span 1.1 eV. Lines are Gaussians, 1 eV wide at half height, and there are no vibrations or excitations of a second electron. Everything is for 528 to 548 eV. The edge is where the cross-section first reaches 0.25 Mb, the mean energy is weighted by it, and a peak is a maximum that stands out by 3% of the highest. An initial-state shift is the depth of r²SCAN's 1s level with no hole, less the mean in the perfect cell. The O were drawn at random. In, Ga and Zn count as bonded to O within 2.65, 2.35 and 2.5 Å, and to H within 2.45, 2.2 and 2.25, and H to O within 1.3.", "film's_making": "The film is modelled by 8 cubic, periodic and stoichiometric cells of 168 atoms, with no surface and no hydrogen of their own. A learned potential cooled each from a melt, at 30 K/ps from 1,900 to 700 K, at no pressure. Most compositions were cooled more slowly, but those like this one then tend to crystallise. r²SCAN relaxed the cells to zero pressure, though a cube keeps a shear stress of about 1 GPa, and aged them: it put a vacancy (neutral, and +2) or a proton at each O, or a hydride beside each metal atom, relaxed, undid that and relaxed again, and kept any form that was over 0.04 eV lower with no O–O or metal–metal bond. A wider search can still find lower ones. A sputtered or ALD film isn't made so, and its structure may differ.", "known_errors": "At three sites in r²SCAN with a whole hole, a 3×3×3 mesh in place of the four k-points changed the cross-section by 1% on average, and moved the edge and peaks by at most 0.1 eV, though a faint peak can come or go. No larger cell was tried, and no second code has repeated a spectrum.", "lab_check": "Six measured peaks of crystalline β-Ga₂O₃, In₂O₃ and Mg(OH)₂ were compared with our nearest ones. On the scale that we had fixed beforehand, from the highest peaks of ZnO and MgO, r²SCAN's with a whole hole were 1.0 eV off on average, or 30% of the peaks' spacing, which misses our bar of 15%. That matched different peaks of MgO, so after seeing the spectra we set the scale here on ZnO alone. On it the miss is 0.5 eV (15%) with a whole hole in either functional, which is no fresh test. Half a hole does as well on the oxides, but gives no separate first peak in the hydroxide. The heights weren't checked, and we found no measured spectrum of a film like these or of a defect.", "series": "O K edges: perfect cells of amorphous In–Zn oxide (In:Zn = 2:1)", "cell": {"name": "cell 3", "atoms": "In48 Zn24 O96", "side_Å": 13.03, "film's_density_g/cm³": 6.48}, "atoms": [{"O": "atom 122", "neighbours_(and_how_many_O_each_metal_has)": "Zn at 2.05 Å (5 O), In at 2.13 Å (6 O), In at 2.15 Å (6 O), In at 2.17 Å (6 O)", "initial-state_shift_in_r²SCAN_eV": -0.05, "cross-section_in_Mb_at_every_0.5_eV_from_528_eV": {"r²SCAN, whole hole": "0.00 0.00 0.00 0.00 0.01 0.02 0.07 0.19 0.40 0.68 0.86 0.83 0.77 0.76 0.76 0.77 0.71 0.67 0.67 0.61 0.53 0.58 0.67 0.75 0.82 0.73 0.63 0.57 0.52 0.52 0.47 0.37 0.32 0.29 0.26 0.25 0.26 0.26 0.26 0.25 0.25"}, "peaks_in_eV_(and_Mb)": {"r²SCAN, whole hole": "533.1 (0.87), 540.0 (0.82)", "r²SCAN, half a hole": "533.2 (0.87), 535.6 (0.88), 540.0 (1.03)", "LAK, whole hole": "533.1 (0.84), 540.0 (0.79)"}, "edge_eV": {"r²SCAN, whole hole": 531.68, "r²SCAN, half a hole": 531.49, "LAK, whole hole": 531.64}, "mean_energy_eV": {"r²SCAN, whole hole": 538.36, "r²SCAN, half a hole": 538.55, "LAK, whole hole": 538.33}}, {"O": "atom 158", "neighbours_(and_how_many_O_each_metal_has)": "Zn at 2.07 Å (4 O), In at 2.14 Å (6 O), In at 2.18 Å (5 O), In at 2.25 Å (5 O)", "initial-state_shift_in_r²SCAN_eV": 0.49, "cross-section_in_Mb_at_every_0.5_eV_from_528_eV": {"r²SCAN, whole hole": "0.00 0.00 0.00 0.00 0.00 0.02 0.07 0.23 0.55 0.97 1.17 1.23 1.13 0.90 0.65 0.47 0.38 0.38 0.40 0.43 0.46 0.47 0.52 0.56 0.58 0.59 0.57 0.56 0.51 0.43 0.40 0.42 0.48 0.49 0.44 0.38 0.36 0.37 0.38 0.39 0.41"}, "peaks_in_eV_(and_Mb)": {"r²SCAN, whole hole": "533.5 (1.23), 540.3 (0.59), 544.3 (0.49)", "r²SCAN, half a hole": "533.6 (1.38), 541.1 (0.70), 544.1 (0.57)", "LAK, whole hole": "533.3 (1.20), 540.4 (0.56), 544.2 (0.48)"}, "edge_eV": {"r²SCAN, whole hole": 531.55, "r²SCAN, half a hole": 531.38, "LAK, whole hole": 531.47}, "mean_energy_eV": {"r²SCAN, whole hole": 538.47, "r²SCAN, half a hole": 538.48, "LAK, whole hole": 538.43}}, {"O": "atom 105", "neighbours_(and_how_many_O_each_metal_has)": "In at 2.08 Å (5 O), In at 2.23 Å (6 O), In at 2.24 Å (5 O), In at 2.28 Å (6 O)", "initial-state_shift_in_r²SCAN_eV": 0.09, "cross-section_in_Mb_at_every_0.5_eV_from_528_eV": {"r²SCAN, whole hole": "0.00 0.00 0.00 0.00 0.02 0.07 0.16 0.30 0.54 0.92 1.26 1.17 0.75 0.51 0.40 0.38 0.44 0.49 0.48 0.46 0.48 0.55 0.63 0.68 0.75 0.81 0.77 0.65 0.57 0.49 0.38 0.34 0.37 0.41 0.39 0.35 0.33 0.31 0.30 0.31 0.33"}, "peaks_in_eV_(and_Mb)": {"r²SCAN, whole hole": "533.1 (1.29), 540.6 (0.81), 544.5 (0.41)", "r²SCAN, half a hole": "533.1 (1.38), 536.3 (0.56), 540.4 (0.96), 544.2 (0.51)", "LAK, whole hole": "533.1 (1.23), 536.6 (0.48), 540.7 (0.78), 544.5 (0.40)"}, "edge_eV": {"r²SCAN, whole hole": 531.34, "r²SCAN, half a hole": 531.13, "LAK, whole hole": 531.29}, "mean_energy_eV": {"r²SCAN, whole hole": 538.46, "r²SCAN, half a hole": 538.51, "LAK, whole hole": 538.46}}, {"O": "atom 142", "neighbours_(and_how_many_O_each_metal_has)": "Zn at 1.95 Å (4 O), In at 2.10 Å (5 O), In at 2.16 Å (6 O), In at 2.28 Å (6 O)", "initial-state_shift_in_r²SCAN_eV": 0.31, "cross-section_in_Mb_at_every_0.5_eV_from_528_eV": {"r²SCAN, whole hole": "0.00 0.00 0.00 0.00 0.01 0.04 0.09 0.18 0.35 0.56 0.76 0.82 0.81 0.78 0.74 0.70 0.77 0.96 0.95 0.80 0.69 0.62 0.62 0.62 0.59 0.55 0.53 0.50 0.44 0.39 0.34 0.28 0.28 0.29 0.29 0.30 0.33 0.35 0.34 0.31 0.30"}, "peaks_in_eV_(and_Mb)": {"r²SCAN, whole hole": "533.6 (0.83), 536.7 (0.99), 546.6 (0.35)", "r²SCAN, half a hole": "533.9 (0.86), 536.6 (1.14)", "LAK, whole hole": "533.7 (0.84), 536.6 (0.95), 546.5 (0.34)"}, "edge_eV": {"r²SCAN, whole hole": 531.74, "r²SCAN, half a hole": 531.5, "LAK, whole hole": 531.71}, "mean_energy_eV": {"r²SCAN, whole hole": 538.36, "r²SCAN, half a hole": 538.52, "LAK, whole hole": 538.32}}, {"O": "atom 166", "neighbours_(and_how_many_O_each_metal_has)": "Zn at 1.94 Å (4 O), In at 2.09 Å (6 O), In at 2.27 Å (6 O), In at 2.30 Å (6 O)", "initial-state_shift_in_r²SCAN_eV": -0.08, "cross-section_in_Mb_at_every_0.5_eV_from_528_eV": {"r²SCAN, whole hole": "0.00 0.00 0.00 0.00 0.01 0.05 0.10 0.21 0.40 0.62 0.89 0.97 0.76 0.67 0.71 0.73 0.77 0.78 0.78 0.74 0.65 0.62 0.64 0.61 0.55 0.53 0.56 0.52 0.44 0.36 0.31 0.31 0.32 0.33 0.34 0.34 0.32 0.31 0.30 0.28 0.28"}, "peaks_in_eV_(and_Mb)": {"r²SCAN, whole hole": "533.3 (0.98), 536.5 (0.78), 541.0 (0.56), 545.0 (0.34)", "r²SCAN, half a hole": "533.3 (1.00), 536.9 (0.92), 540.8 (0.77), 544.7 (0.40)", "LAK, whole hole": "533.3 (0.96), 536.0 (0.77), 541.1 (0.54), 545.1 (0.34)"}, "edge_eV": {"r²SCAN, whole hole": 531.61, "r²SCAN, half a hole": 531.38, "LAK, whole hole": 531.58}, "mean_energy_eV": {"r²SCAN, whole hole": 538.28, "r²SCAN, half a hole": 538.41, "LAK, whole hole": 538.26}}, {"O": "atom 79", "neighbours_(and_how_many_O_each_metal_has)": "In at 2.07 Å (4 O), In at 2.15 Å (6 O), In at 2.24 Å (6 O), In at 2.30 Å (6 O)", "initial-state_shift_in_r²SCAN_eV": 0.3, "cross-section_in_Mb_at_every_0.5_eV_from_528_eV": {"r²SCAN, whole hole": "0.00 0.00 0.00 0.00 0.02 0.08 0.18 0.28 0.38 0.56 0.82 1.14 1.31 1.04 0.62 0.43 0.48 0.58 0.61 0.60 0.58 0.63 0.66 0.55 0.49 0.53 0.54 0.48 0.42 0.37 0.37 0.35 0.30 0.28 0.30 0.34 0.35 0.36 0.38 0.40 0.41"}, "peaks_in_eV_(and_Mb)": {"r²SCAN, whole hole": "533.9 (1.31), 538.8 (0.67), 540.8 (0.55)", "r²SCAN, half a hole": "534.0 (1.43), 538.5 (0.79), 540.5 (0.70)", "LAK, whole hole": "534.0 (1.25), 538.8 (0.62), 540.9 (0.52)"}, "edge_eV": {"r²SCAN, whole hole": 531.34, "r²SCAN, half a hole": 531.17, "LAK, whole hole": 531.34}, "mean_energy_eV": {"r²SCAN, whole hole": 538.29, "r²SCAN, half a hole": 538.34, "LAK, whole hole": 538.29}}, {"O": "atom 88", "neighbours_(and_how_many_O_each_metal_has)": "In at 2.07 Å (5 O), In at 2.13 Å (5 O), In at 2.15 Å (6 O)", "initial-state_shift_in_r²SCAN_eV": -0.25, "cross-section_in_Mb_at_every_0.5_eV_from_528_eV": {"r²SCAN, whole hole": "0.00 0.00 0.00 0.00 0.02 0.07 0.18 0.33 0.53 0.92 1.21 1.00 0.72 0.56 0.45 0.44 0.53 0.59 0.63 0.69 0.80 0.85 0.65 0.51 0.49 0.47 0.41 0.37 0.35 0.34 0.32 0.29 0.30 0.30 0.32 0.37 0.43 0.46 0.48 0.47 0.43"}, "peaks_in_eV_(and_Mb)": {"r²SCAN, whole hole": "533.0 (1.21), 538.3 (0.86), 547.1 (0.49)", "r²SCAN, half a hole": "533.2 (1.23), 538.2 (1.02), 546.8 (0.53)", "LAK, whole hole": "533.0 (1.18), 538.3 (0.81), 547.1 (0.48)"}, "edge_eV": {"r²SCAN, whole hole": 531.25, "r²SCAN, half a hole": 531.15, "LAK, whole hole": 531.2}, "mean_energy_eV": {"r²SCAN, whole hole": 538.39, "r²SCAN, half a hole": 538.44, "LAK, whole hole": 538.37}}, {"O": "atom 80", "neighbours_(and_how_many_O_each_metal_has)": "Zn at 1.92 Å (4 O), Zn at 1.93 Å (4 O), Zn at 1.95 Å (4 O), Zn at 1.99 Å (4 O)", "initial-state_shift_in_r²SCAN_eV": 0.42, "cross-section_in_Mb_at_every_0.5_eV_from_528_eV": {"r²SCAN, whole hole": "0.00 0.00 0.00 0.00 0.00 0.01 0.02 0.05 0.11 0.19 0.31 0.49 0.67 0.93 1.30 1.50 1.35 1.13 0.94 0.79 0.68 0.59 0.53 0.47 0.46 0.48 0.44 0.41 0.41 0.40 0.38 0.38 0.35 0.34 0.33 0.31 0.34 0.36 0.38 0.38 0.41"}, "peaks_in_eV_(and_Mb)": {"r²SCAN, whole hole": "535.5 (1.50)", "r²SCAN, half a hole": "535.9 (1.48)", "LAK, whole hole": "535.5 (1.41)"}, "edge_eV": {"r²SCAN, whole hole": 532.76, "r²SCAN, half a hole": 532.73, "LAK, whole hole": 532.61}, "mean_energy_eV": {"r²SCAN, whole hole": 538.67, "r²SCAN, half a hole": 538.98, "LAK, whole hole": 538.59}}], "mean_spectrum_of_those_atoms": {"cross-section_in_Mb_at_every_0.5_eV_from_528_eV": {"r²SCAN, whole hole": "0.00 0.00 0.00 0.00 0.01 0.04 0.11 0.22 0.41 0.68 0.91 0.95 0.87 0.77 0.71 0.68 0.68 0.70 0.68 0.64 0.61 0.62 0.62 0.60 0.59 0.59 0.56 0.51 0.46 0.41 0.37 0.34 0.34 0.34 0.33 0.33 0.34 0.35 0.35 0.35 0.35", "r²SCAN, half a hole": "0.00 0.00 0.00 0.01 0.03 0.08 0.16 0.27 0.44 0.68 0.92 1.01 0.95 0.84 0.76 0.76 0.81 0.83 0.80 0.76 0.76 0.76 0.73 0.73 0.76 0.75 0.71 0.64 0.57 0.50 0.44 0.42 0.42 0.41 0.39 0.39 0.40 0.40 0.39 0.39 0.40", "LAK, whole hole": "0.00 0.00 0.00 0.00 0.02 0.05 0.12 0.24 0.43 0.69 0.90 0.93 0.84 0.75 0.69 0.66 0.66 0.68 0.65 0.60 0.57 0.58 0.58 0.57 0.56 0.56 0.54 0.50 0.45 0.41 0.37 0.34 0.34 0.34 0.33 0.33 0.34 0.34 0.35 0.35 0.35"}, "peaks_in_eV_(and_Mb)": {"r²SCAN, whole hole": "533.3 (0.96)", "r²SCAN, half a hole": "533.5 (1.01), 536.4 (0.83), 540.1 (0.76)", "LAK, whole hole": "533.3 (0.94)"}, "edge_eV": {"r²SCAN, whole hole": 531.6, "r²SCAN, half a hole": 531.42, "LAK, whole hole": 531.55}, "mean_energy_eV": {"r²SCAN, whole hole": 538.41, "r²SCAN, half a hole": 538.53, "LAK, whole hole": 538.38}}, "run_times": ["r²SCAN ground state, with core levels and field gradients, in VASP (168 atoms): 779 s on 16 vCPUs (Intel Xeon).", "r²SCAN single point with a core hole, and its absorption at that density, in VASP, 8 runs (168 atoms): 1,600 to 2,561 s each on 16 vCPUs (AMD EPYC, Intel Xeon).", "r²SCAN single point with half a core hole, and its absorption at that density, in VASP, 8 runs (168 atoms): 1,480 to 3,689 s each on 16 vCPUs (AMD EPYC, Intel Xeon).", "LAK single point with a core hole, and its absorption at that density, in VASP, 8 runs (168 atoms): 1,776 to 2,672 s each on 16 vCPUs (AMD EPYC, Intel Xeon).", "LAK ground state, with core levels and field gradients, in VASP (168 atoms): 573 s on 16 vCPUs (AMD EPYC)."]}